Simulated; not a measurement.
{"formula": "SiP2", "space_group": "Pa-3", "property": "Bader charges", "method": {"name": "r²SCAN, with Bader's analysis of the density", "program": "our DFT code", "known_error": "In our tests on over 100 crystals, our DFT code's and VASP's mean charges of an element differed by 0.01 e in the median, and by about 0.3 e at most, in perchlorates, where our DFT code's match a calculation with all the electrons."}, "notes": ["A Bader charge is not an oxidation state: in a salt it's usually smaller, and in an alloy it also counts how the atoms share the space.", "Our own script averages the atoms' charges, and gives any maximum of the density on a bond between two like atoms of a non-metal or metalloid to those atoms.", "Electrons between the atoms, as in an electride, count as an atom's unless the density has a maximum there.", "The remaining notes are on the crystal's structure and ground state.", "A real form can lie above another if it is made at high pressure or temperature. DFT can also misrank two forms, as r²SCAN puts rutile above anatase, and hcp Co above bcc."], "caution": "The crystal's structure or ground state is in some doubt; see the notes after the results.", "structure": {"cell": {"a": 5.725}, "sites": [["Si", "4a", 0, 0, 0], ["P", "8c", 0.3914, 0.3914, 0.3914]], "relaxed_in": "r²SCAN", "starting_structure": "a measured one from the Crystallography Open Database"}, "values": {"mean_charges_e": {"Si": 1.84, "P": -0.92}, "mean_basin_volumes_Å3": {"Si": 8.1, "P": 19.4}}, "ground_state": {"method": "r²SCAN", "program": "our DFT code", "energy_above_hull_meV_per_atom": 14, "magnetic_order": "none"}, "notes_on_the_results": {"notes": ["The remaining notes are on the crystal's structure and ground state.", "The crystal lies 14 meV per atom above another structure of this formula, one from the Materials Project in space group Pbam, whose strongest bonds, judged by their lengths, form layers."]}, "run_times": {"this_property": ["Our DFT code, r²SCAN single point with Bader charges (12 atoms, 432 k-points): 29 s on 4 vCPUs (Intel Xeon)."]}}